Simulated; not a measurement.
{"property": "how strain changes a hop's barrier", "host": "zinc-blende AlAs", "formula": "AlAs", "defect": "an interstitial vanadium", "symbol": "V_i", "method": "Plane-wave PAW DFT, in a supercell of 256 sites with one k-point away from Γ, Gaussian smearing of 0.01 eV and no symmetry, at 0 K and without vibrations, dispersion or spin–orbit coupling. The starts are the lowest form and the highest saddle of the lowest path for long-range travel that a search with elastic bands had found in r²SCAN, without strain and with an older build. r²SCAN relaxed the atoms to 0.005 eV/Å without strain, and to 0.01 at each strain of the series. The saddle, to twice those forces, came from a minimum-mode search that tested its curvature and order once but not its ends, and was mostly followed by relaxations across that mode and our own Newton steps along it. HSE06 and PBEsol each moved the atoms again, without strain. Each method has its own lattice and elastic constants, and its cutoff's middle is 450 eV in r²SCAN, 390 eV in HSE06 and 390 eV in PBEsol. Each relaxed cell was searched for lower electronic states, with an open shell's net spin held. A strained one starts from the unstrained structure and magnetic order, so another form may come lower under strain. Dipoles come from the stress less the perfect supercell's, averaged over the defect's own symmetry. Charged formation energies have Kumagai and Oba's correction, with r²SCAN's static permittivity and its slope in the strain. Their dipoles take the band edge's own slope, in place of the program's estimated offset. A barrier is a plain difference of energies.", "known_error": "This kind missed its check against measurements. The main methods missed five measured migration volumes, all small, by 93% of their mean size on average. Only one was in a host with a gap, germanium, where r²SCAN has the right sign but over twice the size. No saddle's anisotropy was checked. A migration volume can depend on the supercell's size, mostly in oxides and Ge. In r²SCAN a larger supercell changed 13 of 77 migration volumes by over 10% and 0.5 Å³, with a median of 19% among those. Ten of them were among the 32 in oxides, and two among the five in Ge.", "definitions": "Strain and stress are positive in tension. The conventional cell's a lies along x and its b in the plane of x and y, and tensors are listed as xx, yy, zz, yz, xz and xy. The elastic dipole is minus the formation energy's slope in the strain, with the atoms' chemical potentials fixed. The relaxation volume is that energy's slope in the pressure, where 1 Å³ is 6.24 meV/GPa. It's the crystal's change of volume at a fixed number of sites. An atom's listed neighbours are only its nearest, and may leave out bonds that are over about a tenth longer. A charged defect's values depend on where its electrons go, and have the Fermi level tied to the valence band's top unless they name the conduction band. Where a strain splits either edge, dipoles and slopes take its mean. The barrier is the saddle's energy over the lowest form's, which needn't lie beside it, and leaves out the defect's formation. The migration dipole is the saddle's less the mean over the lowest form's orientations, and a positive migration volume means that pressure raises the barrier. Under biaxial strain the crystal is a film on the named plane with a free face, and under uniaxial stress a bar along the named direction with free sides, both by linear elasticity. Slopes are for the printed orientation under each equivalent plane or direction. The series takes at each sign the one that lowers the energy most, as if the defect could turn, and does so for the form and the saddle separately, so it gives the easiest copy of this hop, which needn't be enough for long-range travel. The barrier's slopes hold only while a strain splits the lowest form's orientations by less than kT.", "notes": ["This charge needn't be the stable one at a given Fermi level."], "host_crystal": {"space_group": "F-43m", "a_b_c_Å": {"r²SCAN": [5.679, 5.679, 5.679], "HSE06": [5.683, 5.683, 5.683], "PBEsol": [5.674, 5.674, 5.674]}, "volume_per_atom_Å3": {"r²SCAN": 22.89, "HSE06": 22.94, "PBEsol": 22.84}, "bulk_modulus_GPa": {"r²SCAN": 76, "HSE06": 76, "PBEsol": 72}, "elastic_constants_in_r²SCAN_GPa": {"C11": 116, "C12": 55, "C44": 58}, "band_gap_eV": {"r²SCAN": 1.81, "HSE06": 2.09, "PBEsol": 1.34}, "gap_under_pressure_meV_per_GPa": {"r²SCAN": -19.6, "HSE06": -21.4, "PBEsol": -23.3}}, "lowest_form": {"charge": 2, "net_spin_μB": 3, "structure_in_r²SCAN": {"point_group_within_0.04_Å": "-43m", "in_words": "One V lies between the sites, with 4 Al at 2.67 Å and 6 As at 2.79 Å. The largest moments, in μB, are 2.48 on V.", "nearest_atoms_Å": ["V 0.00 0.00 0.00", "Al 1.54 -1.54 1.54", "Al -1.54 1.54 1.54", "Al -1.54 -1.54 -1.54", "Al 1.54 1.54 -1.54", "As -2.79 0.00 0.00", "As 0.00 -2.79 0.00", "As 2.79 0.00 0.00", "As 0.00 2.79 0.00", "As 0.00 0.00 2.79", "As 0.00 0.00 -2.79"]}, "Bader_charges_and_volumes_in_r²SCAN": "V +0.97 e and 12.6 Å³; the perfect host's Al +2.11 e and 7.2 Å³; the perfect host's As -2.11 e and 38.6 Å³", "elastic_dipole_eV": {"r²SCAN": [3.3, 3.3, 3.3, 0.0, 0.0, 0.0], "HSE06": [3.2, 3.2, 3.2, 0.0, 0.0, 0.0], "PBEsol": [2.2, 2.2, 2.2, 0.0, 0.0, 0.0]}, "relaxation_volume_Å3": {"r²SCAN": 6.9, "HSE06": 6.8, "PBEsol": 4.9}, "relaxation_volume_with_the_Fermi_level_at_the_conduction_band_Å3": {"r²SCAN": 0.6, "HSE06": 0.0, "PBEsol": -2.6}}, "saddle": {"charge": 2, "net_spin_μB": 3, "structure_in_r²SCAN": {"point_group_within_0.04_Å": "m", "in_words": "One V lies between the sites, with 3 As at 2.41 to 2.54 Å and 3 Al at 2.59 to 2.64 Å. The host's other largest moves are Al by 0.34 Å and Al by 0.34 Å. The largest moments, in μB, are 2.41 on V.", "nearest_atoms_Å": ["V 0.00 0.00 0.00", "As -0.55 2.29 -0.52", "As -0.56 -0.65 2.39", "As 2.40 -0.65 -0.54", "Al 1.10 0.81 -2.20", "Al -2.22 0.81 1.09", "Al 0.96 -2.26 0.96"]}, "Bader_charges_and_volumes_in_r²SCAN": "V +0.94 e and 13.5 Å³", "elastic_dipole_eV": {"r²SCAN": [8.1, 8.9, 8.1, -0.8, -1.7, -0.8], "HSE06": [8.3, 8.9, 8.3, -1.0, -1.8, -1.0], "PBEsol": [7.3, 7.8, 7.3, -0.6, -0.9, -0.6]}, "relaxation_volume_Å3": {"r²SCAN": 17.7, "HSE06": 18.0, "PBEsol": 16.7}, "relaxation_volume_with_the_Fermi_level_at_the_conduction_band_Å3": {"r²SCAN": 11.4, "HSE06": 11.1, "PBEsol": 9.2}}, "hop": {"largest_moves_between_its_ends": "V by (1.4, 1.4, 1.4) Å", "barrier_eV": {"r²SCAN": 1.8, "HSE06": 1.79, "PBEsol": 1.73}, "migration_dipole_eV": {"r²SCAN": [4.8, 5.6, 4.8, -0.8, -1.7, -0.8], "HSE06": [5.0, 5.7, 5.0, -1.0, -1.8, -1.0], "PBEsol": [5.1, 5.6, 5.1, -0.6, -0.9, -0.6]}, "migration_volume_Å3": {"r²SCAN": 10.8, "HSE06": 11.2, "PBEsol": 11.8}, "slopes_of_the_barrier": {"meV_per_%_of_biaxial_strain": {"(0 0 1), (1 0 0)": {"r²SCAN": -59, "HSE06": -60, "PBEsol": -56}, "(0 1 0)": {"r²SCAN": -43, "HSE06": -46, "PBEsol": -47}}, "meV_per_%_of_strain_under_uniaxial_stress": {"[1 1 0], [0 1 1]": {"r²SCAN": -21, "HSE06": -19, "PBEsol": -21}, "[1 -1 0], [0 1 -1]": {"r²SCAN": -37, "HSE06": -39, "PBEsol": -34}, "[1 0 -1]": {"r²SCAN": -38, "HSE06": -41, "PBEsol": -32}, "[1 0 1]": {"r²SCAN": -4, "HSE06": -4, "PBEsol": -13}}}, "classical_rates_with_an_assumed_prefactor_of_1e13_per_s": {"at_400_°C": {"log10_of_hops_per_s": {"r²SCAN": -0.5, "HSE06": -0.4, "PBEsol": 0.1}, "factor_at_1_GPa_of_pressure": {"r²SCAN": 0.31, "HSE06": 0.3, "PBEsol": 0.28}, "range_of_the_methods_in_decades": 0.5}}}, "agreement_of_the_methods": "Each of the defect's volumes and slopes has 3 methods. Of the 11 that aren't close to zero, they differ on the sign of 1 (the volume of the lowest form at the conduction band), and their range is a median 14% of the largest size.", "series_in_r²SCAN": {"hydrostatic_pressure": {"volume_change_%": [-1.5, 0.0, 1.5], "pressure_GPa": [1.17, 0.0, -1.1], "lowest_form": {"mean_distance_from_V_to_its_4_nearest_Al_Å": [2.657, 2.666, 2.676]}, "saddle": {"mean_distance_from_V_to_its_3_nearest_As_Å": [2.486, 2.496, 2.508]}, "barrier_eV": [1.875, 1.797, 1.722]}, "biaxial_strain_on_(0 0 1)_unless_another_is_named": {"strain_%": [-2.0, -1.0, 0.0, 1.0, 2.0], "stress_GPa": [-2.55, -1.23, 0.0, 1.15, 2.24], "volume_change_per_unit_strain": 1.05, "lowest_form": {"mean_distance_from_V_to_its_4_nearest_Al_Å": [2.653, 2.66, 2.666, 2.673, 2.68]}, "saddle": {"plane": ["(0 1 0)", "(0 1 0)", null, "(0 0 1)", "(0 0 1)"], "mean_distance_from_V_to_its_3_nearest_As_Å": [2.468, 2.482, 2.496, 2.491, 2.494]}, "barrier_eV": [1.87, 1.837, 1.797, 1.724, 1.64]}, "uniaxial_stress_along_[1 1 0]_unless_another_is_named": {"strain_%": [-1.0, 0.0, 1.0], "stress_GPa": [-1.2, 0.0, 1.15], "volume_change_per_unit_strain": 0.52, "lowest_form": {"mean_distance_from_V_to_its_4_nearest_Al_Å": [2.663, 2.666, 2.669]}, "saddle": {"direction": ["[1 0 1]", null, "[1 0 -1]"], "mean_distance_from_V_to_its_3_nearest_As_Å": [2.493, 2.496, 2.505]}, "barrier_eV": [1.799, 1.797, 1.758]}}, "run_times": ["r²SCAN relaxation and search for lower states of the perfect supercell, in the DFT code (256 atoms): 180 s on 32 vCPUs (AMD EPYC).", "r²SCAN relaxation and search for lower states, in the DFT code (257 atoms): 581 s on 32 vCPUs (AMD EPYC 9755).", "r²SCAN relaxations and searches for lower states under strain of the perfect supercell, in the DFT code, 6 runs (256 atoms): 357 to 1,077 s each on 32 vCPUs (AMD EPYC, AMD EPYC 9755).", "r²SCAN relaxations and searches for lower states under strain, in the DFT code (257 atoms): 3,836 s on 32 vCPUs (AMD EPYC 9755).", "r²SCAN saddle search and search for lower states, in the DFT code (257 atoms): 10,251 s on 32 vCPUs (AMD EPYC 9755).", "r²SCAN saddle searches and searches for lower states under strain, in the DFT code (257 atoms): 14,695 s on 32 vCPUs (Intel Xeon 6975P-C).", "HSE06 relaxation and search for lower states of the perfect supercell, in the DFT code (256 atoms): 62 s on one H200.", "HSE06 relaxation and search for lower states, in the DFT code (257 atoms): 74 s on one H100.", "HSE06 saddle search and search for lower states, in the DFT code (257 atoms): 751 s on one H100.", "PBEsol relaxation and search for lower states of the perfect supercell, in the DFT code (256 atoms): 256 s on 16 vCPUs (AMD EPYC).", "PBEsol relaxation and search for lower states, in the DFT code (257 atoms): 636 s on 16 vCPUs (AMD EPYC 9755).", "PBEsol saddle search and search for lower states, in the DFT code (257 atoms): 4,558 s on 16 vCPUs (AMD EPYC 9755)."]}